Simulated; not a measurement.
{"material": "amorphous Si₂₉Se₇₁", "family": "selector and phase-change alloys", "design": {"base": "Se", "second": "Si", "second_percent": 29, "third": null, "third_percent": 0, "fourth": null, "fourth_percent": 0}, "nominal_atomic_percent": {"Se": 71.0, "Si": 29.0}, "method": "One cell of this glass, which learned potentials quenched from the melt and DFT then relaxed. One cell's values scatter about the glass's. The melts were cooled under a load, which was chosen to bring six trial glasses near their measured densities. So fast a quench leaves more disorder than a real glass has, and the composition may really crystallise or unmix. VASP then calculated the cells in r²SCAN+rVV10 at one k-point, without spin. A cell counts as relaxed if no force is over 0.15 eV/Å. A learned potential proposes how the ions follow a strain or a field, and directions in which it slides are pinned. That can leave one cell's modulus a fifth too high. The moduli are Voigt's averages, an upper bound. Neighbours are counted within 0.4 Å of the sum of their covalent radii but not across four-membered rings, and their means are over the atoms. The mean bond length averages each kind of bond's median. The formation energy is from the elements' crystals and molecules, whose runs had their own cutoff and k-meshes, with no correction. The electrons' responses are plain r²SCAN's. The spectrum is of independent electrons on a finer mesh, with the empty bands raised by HSE06's shift. Tauc's line is fitted where α is 100,000 to 400,000 per cm. The index is at 1550 nm, from that spectrum alone. The index leaves out the defects' absorption, below the Tauc gap or under 0.25 eV in r²SCAN. A nearly gapless cell's index can be a fifth from the others'.", "check_against_measurements": {"summary": "Against measurements on chalcogenide films and glasses, this method's mean error, and its root-mean-square error in a change, were: density 3% low and 4% (32 cases, and 1 with no value); Young's modulus 14% low and 20% (32 cases); index 7% high and 11% (18 cases); dielectric constant κ 4% high and 24% (8 cases, and 2 with no value); Tauc gap 22% low and 29% (27 cases). Over amorphous materials of all sorts, they were 1% high and 2% for 50 bond lengths, and 1% high and 13% for 53 coordination numbers. Between like materials the Tauc gap did no better than predicting no change. There were too few cases to judge dielectric constant κ. No formation energy or thermal conductivity was compared.", "properties": {"density": {"bar": "met", "least_change_taken_as_resolved": "10%"}, "Young's modulus": {"bar": "missed, with an error in a change of 20%, against a bar of 13% and 44% for predicting no change", "least_change_taken_as_resolved": "22%"}, "refractive index": {"bar": "missed, with an error in a change of 11%, against a bar of 3.5% and 22% for predicting no change", "least_change_taken_as_resolved": "13%"}, "mean bond length": {"bar": "missed, with an error in a change of 2.7% among films, against a bar of 2% and 22% for predicting no change", "least_change_taken_as_resolved": "4%"}, "mean coordination number": {"bar": "missed, with an error in a change of 13% (15% among films), against a bar of 10% and 69% for predicting no change", "least_change_taken_as_resolved": "17%"}}, "failed": {"Tauc gap, between like materials": "an error in a change of 29%, against a bar of 9% and 24% for predicting no change"}}, "atoms_in_the_cell": {"Se": 71, "Si": 29}, "density_g_per_cm3": 3.464, "youngs_modulus_gpa": 14.876, "mean_coordination": 2.6, "mean_bond_length_angstrom": 2.3, "formation_energy_ev_per_atom": -0.355, "static_dielectric_constant": 6.513, "refractive_index": 2.194, "tauc_gap_ev": 2.071, "bulk_modulus_gpa": 11.052, "shear_modulus_gpa": 5.831, "electronic_dielectric_constant": 4.889, "hse06_gap_between_levels_at_gamma_ev": 1.607, "failures": [], "structure_from_the_learned_potential": {"cubic_cell_side_angstrom": 14.598, "positions_angstrom": {"Se": [[5.843, 12.061, 3.857], [10.546, 2.007, 5.038], [10.621, 0.89, 1.684], [11.255, 7.015, 7.657], [4.467, 14.494, 1.71], [4.705, 1.313, 11.921], [3.89, 6.657, 4.402], [14.547, 5.652, 12.741], [10.001, 10.077, 9.166], [3.384, 4.744, 11.497], [9.458, 2.143, 10.298], [5.195, 12.231, 12.8], [9.569, 4.433, 2.68], [2.18, 14.151, 10.599], [6.011, 8.869, 13.702], [2.367, 9.988, 7.176], [13.464, 10.079, 8.027], [11.719, 5.17, 14.189], [0.694, 13.506, 1.078], [7.247, 14.297, 10.189], [8.757, 3.476, 13.567], [11.677, 8.779, 0.926], [6.481, 3.527, 9.509], [10.744, 4.143, 10.487], [9.43, 13.775, 6.922], [0.003, 6.824, 1.796], [12.472, 0.438, 9.124], [0.316, 10.09, 14.211], [11.482, 12.295, 2.179], [5.727, 7.317, 7.655], [12.097, 11.988, 11.796], [4.902, 8.814, 4.406], [0.019, 10.24, 3.12], [0.24, 7.179, 6.055], [1.302, 7.507, 9.637], [2.959, 10.003, 11.011], [0.282, 3.23, 6.044], [7.873, 6.809, 11.546], [10.179, 13.418, 11.778], [0.331, 3.014, 10.171], [6.723, 10.045, 10.051], [7.542, 0.259, 14.012], [3.364, 10.849, 1.451], [14.211, 5.83, 9.484], [12.236, 8.353, 11.234], [0.443, 0.875, 11.508], [8.614, 6.981, 0.692], [2.398, 4.295, 0.555], [8.556, 9.977, 2.466], [1.824, 1.817, 3.194], [2.909, 7.556, 13.998], [4.504, 1.11, 7.969], [5.81, 5.028, 14.383], [1.401, 2.219, 13.483], [7.776, 12.926, 0.782], [13.614, 0.028, 4.316], [3.27, 4.675, 7.699], [7.827, 10.156, 6.198], [9.217, 10.168, 12.916], [2.284, 12.856, 4.442], [7.433, 0.853, 3.729], [10.343, 12.929, 4.489], [12.13, 1.722, 12.829], [11.253, 9.355, 4.637], [4.426, 12.406, 8.905], [8.213, 6.971, 4.805], [0.73, 12.637, 9.367], [13.186, 3.533, 2.656], [11.198, 13.19, 8.234], [6.084, 3.968, 5.774], [12.729, 4.022, 6.671]], "Si": [[0.632, 8.651, 7.773], [5.089, 3.29, 7.697], [9.627, 4.951, 0.476], [1.127, 11.27, 1.397], [6.507, 13.778, 2.492], [0.984, 14.279, 3.228], [7.483, 9.031, 11.953], [11.859, 8.765, 9.009], [10.832, 10.214, 2.522], [3.742, 5.466, 13.636], [5.731, 1.414, 9.875], [7.045, 6.824, 13.678], [6.202, 14.203, 12.257], [2.486, 11.206, 9.115], [10.881, 3.648, 12.714], [6.636, 8.273, 5.811], [11.148, 0.742, 10.987], [11.064, 2.735, 2.944], [13.33, 6.085, 7.35], [4.736, 5.751, 6.328], [1.175, 6.199, 14.589], [1.299, 3.964, 12.001], [13.897, 8.999, 1.343], [4.904, 11.194, 10.786], [10.829, 10.161, 11.306], [9.009, 9.098, 4.525], [14.34, 2.179, 4.081], [3.893, 12.585, 2.832], [9.679, 0.352, 3.7]]}}, "structure_relaxed_by_dft": {"cubic_cell_side_angstrom": 14.546, "positions_angstrom": {"Se": [[5.86, 12.056, 3.846], [10.461, 2.026, 5.12], [10.622, 0.969, 1.747], [11.176, 6.975, 7.634], [4.455, 14.421, 1.629], [4.683, 1.269, 11.797], [3.734, 6.746, 4.409], [14.476, 5.564, 12.647], [9.957, 10.046, 9.113], [3.411, 4.727, 11.359], [9.34, 2.139, 10.444], [5.25, 12.147, 12.699], [9.618, 4.54, 2.784], [2.186, 14.03, 10.561], [5.979, 8.808, 13.59], [2.35, 9.916, 7.077], [13.389, 10.049, 7.919], [11.71, 5.246, 14.195], [0.736, 13.437, 1.064], [7.259, 14.233, 10.07], [8.789, 3.462, 13.666], [11.619, 8.693, 0.979], [6.458, 3.5, 9.363], [10.637, 4.151, 10.516], [9.299, 13.732, 6.894], [14.523, 6.761, 1.737], [12.366, 0.477, 9.144], [0.324, 10.03, 14.137], [11.484, 12.287, 2.144], [5.647, 7.295, 7.631], [12.092, 11.964, 11.742], [4.86, 8.844, 4.377], [0.053, 10.171, 3.109], [0.182, 7.106, 5.97], [1.278, 7.457, 9.511], [2.966, 9.939, 10.925], [0.203, 3.064, 6.216], [7.946, 6.769, 11.501], [10.223, 13.422, 12.008], [0.4, 2.787, 10.19], [6.725, 9.959, 9.95], [7.532, 0.274, 13.902], [3.394, 10.779, 1.425], [14.158, 5.763, 9.412], [12.237, 8.362, 11.169], [0.489, 0.759, 11.556], [8.527, 6.987, 0.758], [2.421, 4.226, 0.481], [8.515, 9.998, 2.438], [1.843, 1.778, 3.265], [2.906, 7.493, 13.941], [4.448, 1.084, 7.855], [5.823, 4.965, 14.251], [1.54, 2.321, 13.57], [7.816, 12.918, 0.753], [13.554, 14.513, 4.299], [3.178, 4.646, 7.651], [7.755, 10.173, 6.19], [9.193, 10.146, 12.859], [2.293, 12.768, 4.42], [7.375, 0.932, 3.646], [10.205, 12.933, 4.609], [12.181, 1.805, 12.827], [11.186, 9.351, 4.627], [4.435, 12.319, 8.794], [8.144, 6.988, 4.789], [0.733, 12.578, 9.255], [13.18, 3.564, 2.826], [11.048, 13.184, 8.306], [5.942, 3.995, 5.644], [12.608, 3.945, 6.711]], "Si": [[0.59, 8.604, 7.661], [5.012, 3.273, 7.593], [9.638, 5.007, 0.57], [1.159, 11.194, 1.379], [6.501, 13.765, 2.443], [0.984, 14.194, 3.221], [7.49, 8.988, 11.87], [11.81, 8.737, 8.943], [10.806, 10.256, 2.504], [3.776, 5.435, 13.49], [5.712, 1.381, 9.745], [7.062, 6.785, 13.608], [6.214, 14.133, 12.136], [2.476, 11.134, 9.017], [10.878, 3.692, 12.743], [6.57, 8.282, 5.805], [11.108, 0.774, 11.045], [11.041, 2.785, 3.05], [13.243, 6.031, 7.314], [4.619, 5.772, 6.281], [1.139, 6.151, 14.48], [1.347, 3.91, 11.925], [13.829, 8.961, 1.327], [4.915, 11.12, 10.682], [10.804, 10.155, 11.251], [8.947, 9.122, 4.502], [14.313, 2.12, 4.171], [3.908, 12.526, 2.805], [9.625, 0.393, 3.737]]}}, "run_times": ["melt and quench on a learned NEP in LAMMPS, and an anneal on PET-MAD-S 1.6, 6 runs (100 atoms): 915 to 1,177 s each on 4 vCPUs (AMD EPYC).", "r²SCAN+rVV10 relaxation in VASP, 6 runs (100 atoms): 251 to 1,658 s each on 16 vCPUs (AMD EPYC, Intel Xeon).", "r²SCAN response to a field in VASP, 3 runs (100 atoms): 1,691 to 1,984 s each on 16 vCPUs (AMD EPYC).", "r²SCAN+rVV10 force constants in VASP, 3 runs (100 atoms): 474 to 638 s each on 16 vCPUs (AMD EPYC).", "r²SCAN+rVV10 elastic constants in VASP, 6 runs (100 atoms): 870 to 1,277 s each on 16 vCPUs (AMD EPYC, Intel Xeon).", "HSE06 levels in VASP, 4 runs (100 atoms): 179 to 206 s each on 16 vCPUs (AMD EPYC).", "r²SCAN optical spectrum in VASP, 4 runs (100 atoms): 458 to 898 s each on 16 vCPUs (AMD EPYC, Intel Xeon).", "r²SCAN response to a field in VASP, with no result: 81 s on 16 vCPUs (Intel Xeon)."]}